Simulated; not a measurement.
{"formula": "NaBaVF6", "space_group": "P312", "property": "band gap", "method": {"name": "HSE06, without phonons or spin–orbit coupling", "program": "dft", "known_error": "In our tests on 44 magnetic insulators of 3d metals, HSE06 missed the measured gap, mostly an edge of absorption, by 0.7 eV on average, and was usually too wide."}, "notes": ["The least direct gap is taken within one spin.", "HSE06's band edges were sought on its k-mesh, at points where the ground state's bands lie at or near their edges, and where its own levels pointed to a narrower gap. So a place that symmetry doesn't fix is usually taken from those bands, and is only rough.", "Excitations within a partly filled d shell can absorb light far below this gap.", "Coordinates of k are in the reciprocal axes of the conventional cell.", "The remaining notes are on the crystal's structure and ground state.", "r²SCAN+U can choose the wrong magnetic order, or give one to a crystal that really has none."], "caution": "The crystal's structure or ground state is in some doubt; see the notes after the results.", "values": {"band_gap_eV": 3.72, "gap_type": "indirect, but nearly direct", "valence_top_at": "M", "conduction_bottom_at": "Γ", "least_direct_gap_eV": 3.75, "least_direct_gap_at": "near k = (0, 0, 0.12)", "sizes_of_the_largest_moments_within_atomic_spheres_μB": {"V": 1.55}}, "structure": {"cell": {"a": 5.607, "c": 5.421}, "sites": [["Na", "1a", 0, 0, 0], ["Ba", "1d", "1/3", "2/3", 0.5], ["V", "1e", "2/3", "1/3", 0], ["F", "6l", 0.3754, 0.0535, 0.7952]], "relaxed_in": "r²SCAN+U (U = 1 eV on V)", "starting_structure": "a calculated one from the Alexandria database"}, "ground_state": {"method": "r²SCAN+U", "program": "dft", "energy_above_hull_meV_per_atom": 26, "band_gap_eV": 1.89, "magnetic_order": "ferromagnetic", "kind_of_order_is_decided_in_this_method": false}, "notes_on_the_results": {"notes": ["Both edges belong to the majority spin.", "The remaining notes are on the crystal's structure and ground state.", "The crystal lies 26 meV per atom above another structure of this formula, one from the Materials Project in space group Pna2_1.", "The magnetic order is undecided, since the lowest states are too close to rank with confidence."]}, "run_times": {"this_property": ["HSE06 single point with band energies (9 atoms, 4×4×4 k-mesh, bands at 3 k-points, spin-polarised): 35 s on 16 vCPUs (Intel Xeon)."]}}